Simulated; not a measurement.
{"formula": "Sr3Zn2Ga", "space_group": "P4/mmm", "property": "Bader charges", "method": {"name": "r²SCAN, with Bader's analysis of the density", "program": "our DFT code", "known_error": "In our tests on over 100 crystals, our DFT code's and VASP's mean charges of an element differed by 0.01 e in the median, and by about 0.3 e at most, in perchlorates, where our DFT code's match a calculation with all the electrons."}, "notes": ["A Bader charge is not an oxidation state: in a salt it's usually smaller, and in an alloy it also counts how the atoms share the space.", "Our own script averages the atoms' charges, and gives any maximum of the density on a bond between two like atoms of a non-metal or metalloid to those atoms.", "Electrons between the atoms, as in an electride, count as an atom's unless the density has a maximum there."], "structure": {"cell": {"a": 3.888, "c": 11.628}, "sites": [["Sr", "1a", 0, 0, 0], ["Sr", "2g", 0, 0, 0.3352], ["Zn", "2h", 0.5, 0.5, 0.1694], ["Ga", "1d", 0.5, 0.5, 0.5]], "relaxed_in": "r²SCAN", "starting_structure": "a calculated one from the Alexandria database"}, "values": {"mean_charges_e": {"Sr": 1.25, "Zn": -1.19, "Ga": -1.37}, "mean_basin_volumes_Å3": {"Sr": 21.7, "Zn": 36.3, "Ga": 38.0}}, "ground_state": {"method": "r²SCAN", "program": "our DFT code", "energy_above_hull_meV_per_atom": 60, "magnetic_order": "none"}, "run_times": {"this_property": ["Our DFT code, r²SCAN single point with Bader charges (6 atoms, 486 k-points): 16 s on 4 vCPUs (AMD EPYC)."]}}